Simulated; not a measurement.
{"series": "Pb through openings in monolayer 1H-TaS₂", "what_changes": "the opening", "about": "These values are gathered from the members' own records, and the series may have further members that aren't given here. A pair of members is compared in the methods that have both. The methods disagree on it if two put it in opposite orders, each by more than any stated margin, and it's otherwise too close to tell if one is within that margin. Signs are counted likewise. A percentage is null where the mean size is within the margin. Agreement between methods doesn't show that they're right.", "quantities": [{"quantity": "the barrier for one neutral atom to pass through, from where it lands on the upper face (0 where it falls into the opening; a low one can hide a deep trap, as it leaves out the energy to get away), in eV", "methods_and_checks": ["Plane-wave PAW DFT in our DFT code, on a neutral, free-standing sheet. r²SCAN+rVV10 (in TaS₂ and NbS₂, rev-vdW-DF2) relaxed the minima and paths, which the learned potential PET-MAD-S 1.6 proposed, and the other functionals are single points at its structures. The barriers are unchecked, as we found no measured one for a metal's passage through a known opening. Against related measurements, mostly on supported sheets or bulk crystals, r²SCAN+rVV10 missed two of our marks. Taking a top under the free atom's energy plus 0.3 eV as passable, it gave 4 of 5 reported outcomes (3 of them inferred with DFT's help), but not the only one that was blocked, Au at bilayer silica. For K on graphene it gave a binding 46% (0.46 eV) stronger, and a height just over 7% lower, than those on graphite, against marks of 25% and 7%. It met our marks on 6 bond lengths in graphene's holes (1.2% off on average; 4 are EXAFS fits of N-doped carbon powders) and on adatoms' sites and magnetism (5 of 6 right, but not Co's site). The search can miss a lower path or minimum. A second one, with other random starts and twice the effort, moved 5 of 58 random cases' barriers by over 0.1 eV: one down by 0.4 eV (53%), and four up by 8 to 14%. Another learned potential led DFT to a barrier over 0.1 eV lower in 2 of 27 (by 4 to 5%), and to such a deeper minimum in 1 of 28 (by 7% of its binding). Cells about twice as large moved 10 barriers by 0.05 eV on average (1.5% of their mean, but 45% of the smallest), and their binding energies by up to 7%, though the cases that depend most on the k-mesh weren't among them. In 4 cases VASP, on the same structures, differed by up to 0.02 eV in the barrier (at most 8%) and up to 0.13 eV in the binding energy (29% of that one)."], "members": [{"member": "O in place of one S of the upper face", "rev-vdW-DF2": 5.1, "r²SCAN+rVV10": 5.19, "RPBE": 5.15}, {"member": "no defect", "rev-vdW-DF2": 6.4, "r²SCAN+rVV10": 6.68, "RPBE": 6.47}, {"member": "one S vacancy in the upper face", "rev-vdW-DF2": 5.81, "r²SCAN+rVV10": 6.05, "RPBE": 5.9}, {"member": "one Ta vacancy", "rev-vdW-DF2": 0.9, "r²SCAN+rVV10": 0.95, "RPBE": 1.13}, {"member": "two S vacancies, one in each face and as close as they can be", "rev-vdW-DF2": 2.79, "r²SCAN+rVV10": 2.73, "RPBE": 2.98}], "agreement": {"margin": 0.1, "all methods": {"on_each_member's_sign": {"agree": 5, "disagree": 0}, "on_each_pair's_order": {"agree": 10, "disagree": 0}}, "r²SCAN+rVV10 against rev-vdW-DF2": {"on_each_member's_sign": {"agree": 5, "disagree": 0}, "on_each_pair's_order": {"agree": 10, "disagree": 0}, "mean_difference": 0.12, "mean_absolute_difference_as_percent_of_the_mean_size": 3.4, "mean_absolute_difference_in_changes_between_members_as_percent_of_their_mean_size": 6.2}, "RPBE against rev-vdW-DF2": {"on_each_member's_sign": {"agree": 5, "disagree": 0}, "on_each_pair's_order": {"agree": 10, "disagree": 0}, "mean_difference": 0.126, "mean_absolute_difference_as_percent_of_the_mean_size": 3.0, "mean_absolute_difference_in_changes_between_members_as_percent_of_their_mean_size": 3.4}}}, {"quantity": "the atom's binding energy in the deepest minimum that was found at the opening with the sheet's atoms in their places, from the free atom (positive where it binds), in eV", "methods_and_checks": ["Plane-wave PAW DFT in our DFT code, on a neutral, free-standing sheet. r²SCAN+rVV10 (in TaS₂ and NbS₂, rev-vdW-DF2) relaxed the minima and paths, which the learned potential PET-MAD-S 1.6 proposed, and the other functionals are single points at its structures. The barriers are unchecked, as we found no measured one for a metal's passage through a known opening. Against related measurements, mostly on supported sheets or bulk crystals, r²SCAN+rVV10 missed two of our marks. Taking a top under the free atom's energy plus 0.3 eV as passable, it gave 4 of 5 reported outcomes (3 of them inferred with DFT's help), but not the only one that was blocked, Au at bilayer silica. For K on graphene it gave a binding 46% (0.46 eV) stronger, and a height just over 7% lower, than those on graphite, against marks of 25% and 7%. It met our marks on 6 bond lengths in graphene's holes (1.2% off on average; 4 are EXAFS fits of N-doped carbon powders) and on adatoms' sites and magnetism (5 of 6 right, but not Co's site). The search can miss a lower path or minimum. A second one, with other random starts and twice the effort, moved 5 of 58 random cases' barriers by over 0.1 eV: one down by 0.4 eV (53%), and four up by 8 to 14%. Another learned potential led DFT to a barrier over 0.1 eV lower in 2 of 27 (by 4 to 5%), and to such a deeper minimum in 1 of 28 (by 7% of its binding). Cells about twice as large moved 10 barriers by 0.05 eV on average (1.5% of their mean, but 45% of the smallest), and their binding energies by up to 7%, though the cases that depend most on the k-mesh weren't among them. In 4 cases VASP, on the same structures, differed by up to 0.02 eV in the barrier (at most 8%) and up to 0.13 eV in the binding energy (29% of that one)."], "members": [{"member": "O in place of one S of the upper face", "rev-vdW-DF2": 3.81, "r²SCAN+rVV10": 3.64, "RPBE": 2.98}, {"member": "no defect", "rev-vdW-DF2": 3.78, "RPBE": 3.0}, {"member": "one S vacancy in the upper face", "rev-vdW-DF2": 3.48, "r²SCAN+rVV10": 3.34, "RPBE": 2.77}, {"member": "one Ta vacancy", "rev-vdW-DF2": 4.6, "r²SCAN+rVV10": 4.68, "RPBE": 4.03}, {"member": "two S vacancies, one in each face and as close as they can be", "note": "In rev-vdW-DF2 a minimum with an atom of the sheet out of its place lies 0.4 eV deeper.", "rev-vdW-DF2": 3.96, "r²SCAN+rVV10": 3.89, "RPBE": 3.14}]}]}